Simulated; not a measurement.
{"formula": "(NH4)3P3O6N3H3·H2O", "space_group": "P2_1", "property": "band gap", "method": {"name": "HSE06, without phonons or spin–orbit coupling, but for the values that name the coupling", "program": "dft", "known_error": "In our tests on crystals of molecules or rare-gas atoms, HSE06's gap was 2 to 4.6 eV narrower than our G₀W₀'s and 3.8 narrower than one measured band gap, though 0.3 above one edge of absorption."}, "structure": {"cell": {"a": 6.512, "b": 12.856, "c": 6.899, "beta": 103.13}, "sites": [["P", "2a", 0.019, -0.0056, 0.2151], ["P", "2a", 0.1107, 0.8593, 0.5804], ["P", "2a", 0.2557, 0.5, 0.5041], ["O", "2a", 0.0013, 0.258, 0.4866], ["O", "2a", 0.1179, 0.4278, 0.9438], ["O", "2a", 0.1596, 0.0713, 0.1413], ["O", "2a", 0.3108, 0.849, 0.7408], ["O", "2a", 0.3427, 0.5799, 0.3869], ["O", "2a", 0.4034, 0.4196, 0.6186], ["O", "2a", 0.4777, 0.7587, 0.1079], ["N", "2a", 0.0398, 0.7248, 0.1273], ["N", "2a", 0.0523, 0.4425, 0.3451], ["N", "2a", 0.1394, 0.5602, 0.6684], ["N", "2a", 0.1731, 0.9203, 0.3876], ["N", "2a", 0.3932, 0.2199, 0.395], ["N", "2a", 0.4799, 0.027, 0.9409], ["H", "2a", 0.0312, 0.2947, 0.9246], ["H", "2a", 0.0284, 0.163, 0.9595], ["H", "2a", 0.0241, 0.7183, 0.2728], ["H", "2a", 0.0679, 0.4368, 0.2005], ["H", "2a", 0.0798, 0.6319, 0.616], ["H", "2a", 0.1989, 0.7291, 0.1306], ["H", "2a", 0.3334, 0.9249, 0.3929], ["H", "2a", 0.3114, 0.1713, 0.285], ["H", "2a", 0.2836, 0.2547, 0.4603], ["H", "2a", 0.3742, 0.4966, 0.9928], ["H", "2a", 0.3862, 0.0372, 0.0413], ["H", "2a", 0.408, 0.973, 0.836], ["H", "2a", 0.425, 0.791, -0.0222], ["H", "2a", 0.462, 0.3156, 0.8026], ["H", "2a", 0.481, 0.2746, 0.3402], ["H", "2a", 0.4998, 0.5964, 0.1248], ["H", "2a", 0.4963, 0.1719, 0.4952]], "relaxed_in": "r²SCAN+rVV10", "starting_structure": "a measured one from the Crystallography Open Database"}, "values": {"band_gap_eV": 6.46, "gap_type": "direct", "valence_top_at": "Γ", "conduction_bottom_at": "Γ", "least_direct_gap_eV": 6.46, "band_gap_with_spin_orbit_eV": 6.47}, "ground_state": {"method": "r²SCAN+rVV10", "program": "dft", "energy_above_hull_meV_per_atom": 14, "band_gap_eV": 5.23, "magnetic_order": "none"}, "notes_on_the_results": {"notes": ["The gap with spin–orbit coupling is HSE06's, plus the 0.01 eV that the coupling adds to the gap in r²SCAN on this structure."]}, "run_times": {"this_property": ["HSE06 single point with band energies (66 atoms, 12 k-points, bands at 6 k-points): 54 s on 16 vCPUs (Intel Xeon).", "r²SCAN single point, 2 runs (66 atoms): 7 s (18 k-points) and 41 s (90 k-points) on 16 vCPUs.", "r²SCAN single point with band energies, 2 runs (66 atoms, 18 k-points): 21 s (bands at 5 k-points) and 29 s (bands at 69 k-points) on 16 vCPUs.", "r²SCAN+SOC single point with band energies (66 atoms, 18 k-points, with a search for the band edges over many further k-points): 5.3 min on 16 vCPUs (Intel Xeon).", "Together these used 2.1 vCPU-hours.", "Of these, the runs added for a study of the band edges with spin–orbit coupling (methods run: r²SCAN, r²SCAN+SOC) used 1.8 vCPU-hours.", "A calculation may also rest on runs that weren't added for it."]}}